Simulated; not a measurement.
{"formula": "YbPd2Ge2", "space_group": "I4/mmm", "property": "orbital make-up of the electronic states", "method": {"name": "r²SCAN, with Löwdin's projections of the states", "program": "our DFT code", "known_error": "In our tests on 61 crystals, our DFT code and VASP agreed within 0.05 eV on a centre and 1 point on a share nine times in ten, but another choice of orbitals often changes a share by 10 to 60% of itself, and typically moves a centre by 0.1 eV, or by 0.3 for an early metal's d and 0.7 for a metal's p."}, "notes": ["Our DFT code projects the states on free atoms' orbitals, made orthogonal by Löwdin's method, and our own script averages over energy, so counts and shares are approximate.", "A shell's centre is the mean energy of the middle 80% of its filled states, over all its element's atoms, and its marks are the means around their 10% and 90% points. Its count includes its share of the bonds, so a formally empty shell has one too.", "Energies are from the Fermi level, and states are counted down to −12 eV, or −17 for Yb 5d, Ge 4s and Ge 4p. A shell may have gaps between its marks, so its centre is a mean and needn't be a level. Weight in a distant band can pull a mark far out, and the centre too.", "Densities of states are of both spins, and are converged to about 5%, except beside narrow peaks and in dips. Those at the Fermi level are averaged over about 0.1 eV, so beside a steep edge they take in its tail.", "The rest of the states lies in shells that aren't named, such as most elements' outer s, or in no orbital, as between the atoms. Most metals' empty p shells aren't projected on, so their neighbours' counts and shares take in part of that weight.", "The d shell of Yb is wide enough to take in part of the neighbours' states, so its weight in the filled states and at the Fermi level can be too high.", "These states are calculated without spin–orbit coupling, which would split Yb 4f.", "The remaining notes are on the crystal's structure and ground state.", "r²SCAN binds trivalent Yb too weakly, by about 0.6 eV for each Yb atom beyond its usual error, and divalent YbCl₂ by 0.4, in our tests against measurement. It also puts Yb's filled 4f levels too high, which narrows the gap of a compound of divalent Yb or closes it."], "caution": "The crystal's structure or ground state is in some doubt; see the notes after the results.", "values": {"filled_shells": {"Yb 5d": {"electrons_per_atom": 1.7, "centre_eV": -3.99, "lower_mark_eV": -10.1, "upper_mark_eV": -0.3}, "Yb 4f": {"electrons_per_atom": 13.7, "centre_eV": -0.31, "lower_mark_eV": -0.4, "upper_mark_eV": -0.2}, "Pd 4d": {"electrons_per_atom": 9.3, "centre_eV": -3.62, "lower_mark_eV": -5.2, "upper_mark_eV": -1.8}, "Ge 4s": {"electrons_per_atom": 1.3, "centre_eV": -9.28, "lower_mark_eV": -10.9, "upper_mark_eV": -3.7}, "Ge 4p": {"electrons_per_atom": 2.8, "centre_eV": -3.49, "lower_mark_eV": -6.3, "upper_mark_eV": -0.6}}, "states_at_the_fermi_level_per_eV_per_atom": 0.83, "mean_states_per_eV_per_atom_in_ranges_from_the_fermi_level": {"−1.5 to 0 eV": 2.31, "−0.3 to 0 eV": 4.59, "0 to 0.3 eV": 0.56, "0 to 1.5 eV": 0.37}, "shares_at_the_fermi_level_percent": {"Yb 4f": 33, "Ge 4p": 25, "Pd 4d": 21, "Yb 5d": 15, "Ge 4s": 2, "the rest": 4}, "states_at_the_fermi_level_per_eV_per_atom_of_its_element": {"Yb 5d": 0.6, "Yb 4f": 1.37, "Pd 4d": 0.42, "Ge 4s": 0.046, "Ge 4p": 0.52}}, "structure": {"cell": {"a": 4.245, "c": 10.173}, "sites": [["Yb", "2a", 0, 0, 0], ["Pd", "4d", 0, 0.5, 0.25], ["Ge", "4e", 0, 0, 0.3796]], "relaxed_in": "r²SCAN", "starting_structure": "a calculated one from the Materials Project"}, "ground_state": {"method": "r²SCAN", "program": "our DFT code", "energy_above_hull_meV_per_atom": 0, "magnetic_order": "none"}, "notes_on_the_results": {"notes": ["Within 1.5 eV of the Fermi level the density of states, per eV and atom and averaged over about 0.1 eV, is highest (12.86) at −0.30 eV. It stays above half of that from −0.42 to −0.23 eV. Within 1.5 eV of the Fermi level it is lowest (0.25) at the upper end of that range.", "The remaining notes are on the crystal's structure and ground state.", "Spin–orbit coupling takes the ground state's density of states at the Fermi level from 0.83 to 1.36 per eV per atom. So large a change may come from a sharp peak, and is then unreliable."]}, "run_times": {"this_property": ["Our DFT code, r²SCAN single point with density of states (5 atoms, 9×9×9 k-mesh, 17×17×17 k-mesh for the density of states): 35 s on 4 vCPUs (AMD EPYC)."]}}